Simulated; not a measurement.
{"formula": "Zr2Co2Si", "space_group": "Cmmm", "property": "orbital make-up of the electronic states", "method": {"name": "r²SCAN, with Löwdin's projections of the states", "program": "our DFT code", "known_error": "In our tests on 61 crystals, our DFT code and VASP agreed within 0.05 eV on a centre and 1 point on a share nine times in ten, but another choice of orbitals often changes a share by 10 to 60% of itself, and typically moves a centre by 0.1 eV, or by 0.3 for an early metal's d and 0.7 for a metal's p."}, "notes": ["Our DFT code projects the states on free atoms' orbitals, made orthogonal by Löwdin's method, and our own script averages over energy, so counts and shares are approximate.", "A shell's centre is the mean energy of the middle 80% of its filled states, over all its element's atoms, and its marks are the means around their 10% and 90% points. Its count includes its share of the bonds, so a formally empty shell has one too.", "Energies are from the Fermi level, and states are counted down to −12 eV, or −17 for Zr 4d and Si 3p. A shell may have gaps between its marks, so its centre is a mean and needn't be a level. Weight in a distant band can pull a mark far out, and the centre too.", "Densities of states are of both spins, and are converged to about 5%, except beside narrow peaks and in dips. Those at the Fermi level are averaged over about 0.1 eV, so beside a steep edge they take in its tail.", "The rest of the states lies in shells that aren't named, such as most elements' outer s, or in no orbital, as between the atoms. Most metals' empty p shells aren't projected on, so their neighbours' counts and shares take in part of that weight.", "The remaining notes are on the crystal's structure and ground state.", "r²SCAN puts the magnetic metals Cr, Fe and Co too low in energy beside many of their compounds, so one that has been made can seem unstable, most of all where that element is among its competing phases.", "r²SCAN can give a metal moments that are too large, or that the real one lacks, and can choose the wrong order."], "caution": "The crystal's structure or ground state is in some doubt; see the notes after the results.", "structure": {"cell": {"a": 4.01, "b": 12.432, "c": 3.21}, "sites": [["Zr", "4i", 0, 0.1367, 0], ["Co", "4j", 0, 0.3169, 0.5], ["Si", "2c", 0.5, 0, 0.5]], "relaxed_in": "r²SCAN", "starting_structure": "a guess, made by putting other elements into a structure that a learned potential had relaxed, and scaling its cell"}, "values": {"filled_shells": {"Zr 4d": {"electrons_per_atom": 3.1, "centre_eV": -2.36, "lower_mark_eV": -4.8, "upper_mark_eV": -0.5}, "Co 3d": {"electrons_per_atom": 7.9, "centre_eV": -2.16, "lower_mark_eV": -3.6, "upper_mark_eV": -0.8}, "Si 3p": {"electrons_per_atom": 3.0, "centre_eV": -3.22, "lower_mark_eV": -5.3, "upper_mark_eV": -0.9}}, "states_at_the_fermi_level_per_eV_per_atom": 0.75, "mean_states_per_eV_per_atom_in_ranges_from_the_fermi_level": {"−1.5 to 0 eV": 1.07, "−0.3 to 0 eV": 0.53, "0 to 0.3 eV": 0.74, "0 to 1.5 eV": 0.7}, "shares_at_the_fermi_level_percent": {"Zr 4d": 45, "Co 3d": 32, "Si 3p": 10, "the rest": 13}, "states_at_the_fermi_level_per_eV_per_atom_of_its_element": {"Zr 4d": 0.85, "Co 3d": 0.6, "Si 3p": 0.36}}, "ground_state": {"method": "r²SCAN", "program": "our DFT code", "energy_above_hull_meV_per_atom": 231, "magnetic_order": "antiferromagnetic"}, "notes_on_the_results": {"notes": ["Within 1.5 eV of the Fermi level the density of states, per eV and atom and averaged over about 0.1 eV, is highest (1.54) at −1.35 eV. Within 1.5 eV of the Fermi level it is lowest (0.50) at +0.50 eV.", "The remaining notes are on the crystal's structure and ground state.", "Another structure of this formula, one from Alexandria in space group C2/c, lies 126 meV per atom below the crystal."]}, "run_times": {"this_property": ["Our DFT code, r²SCAN single point with density of states (10 atoms, 297 k-points, 1,920-point k-mesh for the density of states, spin-polarised): 35 s on 16 vCPUs (AMD EPYC)."]}}